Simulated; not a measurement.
{"fragment": "Hf(N(CH3)2)4(NH)", "formula": "HfC8H25N5", "face": "HfN(100)", "about": "Part of a network of reactions for the thermal atomic layer deposition of HfN on itself. The slab was cut from the crystal at rev-vdW-DF2's lattice (a = 4.529 Å), and is 6.9 Å thick, with its lowest 50% of atoms held and Hf and N outermost. In rev-vdW-DF2 it had the lowest surface energy of 6 endings with the film's own formula, of 6 low-index faces that aren't polar, each in its smallest cell. In rev-vdW-DF2's tests of this slab with Cl, CO and an adatom, a finer k-mesh than the energies' moved an energy of adsorption by up to 0.02 eV (1.1%), a wider cell (where the site was the same) by 0.01 eV (0.6%), and more held layers by 0.07 eV (3.0%), where the percentages are of those energies' mean size. Its low work function can bring the program's warning of density in the vacuum, but 7.5 Å more vacuum moved the energies of NH₃, NH₂ and Br by at most 0.001 eV (0.1% of their binding). Vibrations are taken on a rigid slab, so by the reduced mass the stretch of a bond to one of its N, other than H's, can be a quarter or more too low.", "method": "Plane-wave PAW DFT. rev-vdW-DF2 made the structures and vibrations, from starts that learned potentials proposed, and r²SCAN+rVV10, optB88-vdW and RPBE are single points on those structures. optB88-vdW is close kin to rev-vdW-DF2, so their agreement shows little, and RPBE has no dispersion, so it binds large fragments too weakly. A star marks what is adsorbed. Each fragment is alone in its cell on a clean face, where a film that grows is crowded and rough. Energies are electronic, with no zero-point energy unless they say so. The slab is Hf60N60, with its lowest 60 atoms held, in a cell of 1.54 nm² by 27.5 Å, with a dipole correction. Its k-mesh is 2×2 shifted for structures and 3×3 shifted for energies, which are extrapolated from a Gaussian smearing of 0.2 eV. Each energy had a search for lower electronic states. rev-vdW-DF2's also tested for a magnet, and the other methods have spin only where it found one. Free molecules and solids were relaxed in rev-vdW-DF2 too, in cells and meshes of their own, and each method has one cutoff for them and the slab. Atoms count as bonded within 1.22 times the sum of their covalent radii plus 0.1 Å, and hollows of different stacking aren't told apart. Wavenumbers are with the slab held still, so by the reduced mass the stretch of a bond to one of its atoms is too low, by up to about half where that atom is much the lighter.", "search": "The learned potential PET-MAD relaxed 112 starts, which were made by docking it at random sites. It then tried 96 changes to the lowest. Another learned potential relaxed 144 more starts. DFT relaxed 2 of the proposed structures.", "known_errors": ["Against 9 binding energies of H, O and small molecules on Ru, Rh and Ir, derived from measurements, the mean absolute error was 0.33 eV (29% of the mean size) in rev-vdW-DF2, 0.49 (43%) in r²SCAN+rVV10, 0.33 (29%) in optB88-vdW and 0.29 (25%) in RPBE. In rev-vdW-DF2, all of them were too strong. RPBE's error is mostly that of NH₃ and two alkanes, which it binds too weakly or not at all. In rev-vdW-DF2, 7 differences between them of over 0.2 eV (0.61 on average) were 25% off, and 100% had the right sign. So rev-vdW-DF2 missed our pass mark (0.2 eV and 25%, with differences under 50% off and 85% right in sign). Trends between faces are barely tested. No measured case had a halogen, a precursor or a large ligand, or was on Mo or a compound.", "In all 26 whole reactions that were checked against tabulated enthalpies (of metal halides, carbonyls and RuO₄), all four methods put the way from the gaseous precursor to the film too far uphill, by a mean 1.6 to 1.9 eV a molecule (47% to 57% of the mean size). Their spread doesn't show this error, and how it's shared among the steps is unknown.", "A random 75 early fragments were searched again, about three times as hard and from another seed. In rev-vdW-DF2 that found a state over 0.1 eV lower (3% of a mean formation energy) in 6 of them, by at most 0.8 eV. The larger ones among them had had about 50 to 65 starts on PET-MAD, where later ones have 112."], "first_starts_that_became_something_else_on_PET-MAD": {"Hf(N(CH3)2)3(NH)* + N(CH3)2*": 19}, "formation_energy_eV": {"reaction": "Hf(solid) + 8 CH4(g) + 5 NH3(g) → Hf(N(CH3)2)4(NH)* + 11 H2(g)", "rev-vdW-DF2": 0.63, "r²SCAN+rVV10": 0.48, "optB88-vdW": -0.22, "RPBE": 5.92, "range": "6.14 eV, 339% of their mean size (0.85 eV without RPBE)", "signs": "differ"}, "in_rev-vdW-DF2": {"bonded": "Hf to 4 Hf and 1 N; N to 1 Hf (×4)", "bonds_to_the_slab_Å": {"Hf1–N(s)": [2.33], "Hf1–Hf(s)": [3.27, 3.36, 3.37, 3.37], "N6–Hf(s)": [2.29], "N15–Hf(s)": [2.3], "N33–Hf(s)": [2.27], "N38–Hf(s)": [2.09]}, "own_bonds_Å": {"Hf1–N6": 2.35, "C2–N6": 1.47, "N6–C7": 1.47, "Hf1–N15": 2.55, "C11–N15": 1.47, "N15–C16": 1.46, "Hf1–N24": 2.08, "C20–N24": 1.45, "N24–C25": 1.45, "Hf1–N33": 2.51, "C29–N33": 1.47, "N33–C34": 1.47, "Hf1–N38": 2.02}, "bader_charge_e": -1.5, "bader_charges_e": {"Hf1": 2.3, "C2": 0.3, "N6": -1.2, "C7": 0.3, "C11": 0.3, "N15": -1.19, "C16": 0.31, "C20": 0.35, "N24": -1.16, "C25": 0.35, "C29": 0.3, "N33": -1.19, "C34": 0.31, "N38": -1.42}, "work_function_eV": {"clean": 2.87, "with_it": 2.9}, "d_band_centre_of_the_bonded_atoms_when_clean_eV": 1.44, "largest_move_of_a_slab_atom_Å": 0.25, "wavenumbers_cm-1": "54 66 73 79 86 89 102 108 120 124 147 158 169 174 187 206 213 222 224 236 251 261 263 268 269 275 283 288 323 334 337 361 375 419 435 441 482 487 505 508 515 519 565 620 894 897 907 949 1007 1009 1014 1043 1057 1061 1064 1065 1076 1078 1088 1107 1112 1113 1117 1130 1176 1184 1189 1225 1349 1352 1359 1377 1382 1384 1388 1404 1408 1412 1414 1421 1422 1427 1435 1436 1438 1443 1445 1451 1453 1458 1469 1481 2634 2695 2724 2820 2829 2834 2838 2846 2848 2857 2871 2882 2884 2893 2897 2900 2914 2934 3015 3022 3056 3058 3097 3150 3397", "poses_and_their_eV_above_it_on_the_structures_mesh": [["Hf to 4 Hf and 1 N; N to 1 Hf (×4)", 0.0], ["Hf to 4 Hf and 1 N; N to 1 Hf (×3); H to 1 Hf", 0.69]], "structure_Å": "Hf1 0.00 0.00 2.45; C2 2.67 1.73 2.83; H3 3.12 0.82 2.44; H4 3.33 2.61 2.57; H5 2.66 1.68 3.94; N6 1.32 1.93 2.29; C7 0.86 3.19 2.90; H8 1.58 4.01 2.70; H9 -0.12 3.48 2.51; H10 0.77 3.10 4.00; C11 -2.41 2.86 2.65; H12 -1.81 3.59 2.08; H13 -3.49 3.05 2.45; H14 -2.25 3.08 3.72; N15 -2.07 1.47 2.30; C16 -3.07 0.68 3.01; H17 -4.09 0.78 2.57; H18 -2.81 -0.38 3.01; H19 -3.16 0.99 4.07; C20 -0.63 1.00 5.40; H21 0.14 1.46 6.07; H22 -1.08 1.81 4.81; H23 -1.41 0.58 6.06; N24 -0.04 -0.01 4.54; C25 0.59 -1.03 5.35; H26 1.09 -1.78 4.73; H27 -0.14 -1.55 6.00; H28 1.36 -0.58 6.03; C29 -2.49 -2.55 2.81; H30 -3.30 -1.96 2.33; H31 -2.72 -3.62 2.64; H32 -2.56 -2.37 3.90; N33 -1.16 -2.21 2.27; C34 -0.30 -3.28 2.77; H35 -0.37 -3.39 3.87; H36 -0.63 -4.28 2.36; H37 0.75 -3.12 2.49; N38 1.71 -1.04 2.19; H39 2.40 -1.34 2.89; Hf(s) -1.20 -1.99 0.01; Hf(s) 1.18 1.97 0.00; Hf(s) 1.95 -1.20 0.11; Hf(s) -2.00 1.19 0.02; N(s) -0.03 0.00 0.13"}, "run_times": ["a search for a fragment's poses with the learned potential PET-MAD (159 atoms): 2,479 s on 16 vCPUs (Intel Xeon).", "relaxations with a learned potential, and not DFT (159 atoms): 37 s on one shared H100.", "rev-vdW-DF2 relaxation of a slab, 3 runs (120 to 159 atoms): 125 to 1,499 s each on 16 vCPUs (AMD EPYC, Intel Xeon).", "a run of the DFT code that needed more memory, 2 runs (120 to 159 atoms): 345 to 442 s each on 16 vCPUs (AMD EPYC, Intel Xeon).", "rev-vdW-DF2 single point on a slab, with a search for lower electronic states, 2 runs (120 to 159 atoms): 675 to 1,102 s each on 32 vCPUs (AMD EPYC, Intel Xeon).", "r²SCAN+rVV10 single point on a slab, with a search for lower electronic states, 2 runs (120 to 159 atoms): 655 to 994 s each on 16 vCPUs (AMD EPYC, Intel Xeon).", "optB88-vdW single point on a slab, with a search for lower electronic states, 2 runs (120 to 159 atoms): 208 to 323 s each on 16 vCPUs (AMD EPYC, Intel Xeon).", "RPBE single point on a slab, with a search for lower electronic states, 2 runs (120 to 159 atoms): 226 to 271 s each on 16 vCPUs (AMD EPYC, Intel Xeon).", "rev-vdW-DF2 single point on a slab, with a search for lower electronic states (120 atoms): 122 s on 16 vCPUs (AMD EPYC).", "rev-vdW-DF2 force constants of an adsorbate by finite differences in the DFT code, 7 runs (159 atoms): 1,931 to 3,318 s each on 16 vCPUs (AMD EPYC, Intel Xeon)."]}